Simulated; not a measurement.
{"formula": "RbNi(CN)2Cl", "space_group": "I4/mmm", "property": "relaxed structure and formation energy", "method": {"name": "r²SCAN", "program": "dft", "known_error": "On compounds other than oxides and halides in our tests, it missed measured formation enthalpies by 0.06 eV per atom and volumes by 1.6% on average. Its competing phases and elements may have used one too. Put on one zero, their energies agreed within 0.13 meV per atom in nine of ten, but about one magnetic run in fifty ended in another state."}, "notes": ["A learned potential took the relaxation's first steps, and DFT finished it. No distortion of lower symmetry was looked for, except any that an order of spins or orbitals brings, so the crystal may be unstable against one.", "The hull is built from a list of measured and predicted phases of these elements, in the same method. Most of those were relaxed by a learned potential and then loosely by DFT, which in a few left the potential's cell as it was.", "In our tests the cohesive energies of 22 transition metals missed by 0.4 eV per atom on average, and a compound carries its elements' errors in proportion.", "A label such as Ni1 counts that element's sites, in the structure's order.", "Our list of phases has no other structure of this formula, so none was compared.", "Its gap is called direct or indirect in the zone of the magnetic cell, which is twice as large as the crystal's primitive cell and folds its bands.", "r²SCAN can choose the wrong magnetic order, or give one to a crystal that really has none."], "caution": "Some of these results are doubtful; see the notes after them.", "structure": {"cell": {"a": 7.054, "c": 10.958}, "sites": [["Rb", "4d", 0, 0.5, 0.25], ["Ni", "2a", 0, 0, 0], ["Ni", "2b", 0, 0, 0.5], ["C", "8h", 0.1827, 0.1827, 0], ["N", "8h", 0.2991, 0.2991, 0], ["Cl", "4e", 0, 0, 0.2745]], "relaxed_in": "r²SCAN", "before_relaxation": {"source": "a calculated one from the Materials Project", "space_group": "I4/mmm", "cell": {"a": 7.077, "c": 11.526}, "sites": [["Rb", "4d", 0, 0.5, 0.25], ["Ni", "2a", 0, 0, 0], ["Ni", "2b", 0, 0, 0.5], ["C", "8h", 0.183, 0.183, 0], ["N", "8h", 0.3002, 0.3002, 0], ["Cl", "4e", 0, 0, 0.2805]]}}, "values": {"formation_energy_eV_per_atom": -0.463, "energy_above_hull_meV_per_atom": 178, "cohesive_energy_eV_per_atom": 4.96, "band_gap_eV": 2.07, "gap_is_direct": false, "least_direct_gap_eV": 2.19, "density_g_per_cm3": 2.82, "volume_Å3_per_atom": 19.47, "magnetic_order": "antiferromagnetic", "kind_of_order_is_decided_in_this_method": true, "net_moment_μB_per_formula_unit": 0.0, "dimensions_of_bonding": 3, "is_polar": false, "nearest_neighbours_Å": {"C–N": 1.16, "Ni–C": 1.82, "Ni–N": 2.0, "Ni–Cl": 2.47, "Rb–Cl": 3.54}, "neighbours": {"Rb": "4 Cl at 3.54 Å, 8 N at 3.74 Å and 8 C at 3.76 Å", "Ni1": "4 C at 1.82 Å and 2 Cl at 3.01 Å [NiC₄ square]", "Ni2": "4 N at 2.00 Å and 2 Cl at 2.47 Å [NiN₄Cl₂ octahedron]", "C": "1 N at 1.16 Å, 1 Ni at 1.82 Å (N–C–Ni 180°) and 4 Rb at 3.76 Å", "N": "1 C at 1.16 Å, 1 Ni at 2.00 Å (C–N–Ni 180°) and 4 Rb at 3.74 Å", "Cl": "2 Ni at 2.47 and 3.01 Å (180° apart) and 4 Rb at 3.54 Å"}, "lowest_mixture_of_other_formulas": [{"formula": "N2", "space_group": "Pa-3", "share_of_atoms": 0.286, "formation_energy_eV_per_atom": -0.016, "structure_is_from": "the Materials Project"}, {"formula": "RbCl", "space_group": "Fm-3m", "share_of_atoms": 0.286, "formation_energy_eV_per_atom": -2.225, "structure_is_from": "the Materials Project"}, {"formula": "C", "share_of_atoms": 0.286}, {"formula": "Ni", "share_of_atoms": 0.143}], "energy_above_that_mixture_meV_per_atom": 178}, "notes_on_the_results": {"notes": ["Through its 2 Cl, Ni1 shares corners with 2 Ni (Ni–Cl–Ni 180°). Through its 4 N and 2 Cl, Ni2 shares corners with 2 Ni (Ni–Cl–Ni 180°). That count leaves out Rb and C.", "The formation energy is relative to bcc Rb, ferromagnetic fcc Ni, graphite, N₂ molecules and Cl₂ molecules.", "The relaxed crystal is itself among the listed phases, one from the Materials Project, and the Materials Project or the COD lists a sample in its space group.", "Without a U, the gap in r²SCAN of a compound with moments on an open d shell can be several times too narrow."]}, "run_times": {"relaxation_and_ground_state": ["r²SCAN single point, 6 runs: from 11 s (14 atoms, 75 k-points, light settings) to 31 s (28 atoms, 32 k-points, spin-polarised, light settings) on 4 vCPUs (AMD EPYC), summing to 1.8 min.", "r²SCAN single point, 4 runs (spin-polarised): from 9 s (14 atoms, 6×6×6 k-mesh) to 30 s (28 atoms, 108 k-points) on 16 vCPUs (AMD EPYC), summing to 63 s.", "r²SCAN relaxation (14 atoms, 32 k-points, spin-polarised, 5 steps): 21 s on 4 vCPUs (AMD EPYC).", "r²SCAN single point with band energies, 3 runs (28 atoms, 108 k-points, spin-polarised): from 26 s (bands at 11 k-points) to 48 s (bands at 54 k-points) on 16 vCPUs (AMD EPYC), summing to 1.8 min.", "Together these used 55 vCPU-minutes."]}}